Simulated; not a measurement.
{"formula": "Rb3Bi2SbTe6", "space_group": "C2/m", "property": "relaxed structure and formation energy", "method": {"name": "r²SCAN+rVV10", "program": "dft"}, "notes": ["A learned potential took the relaxation's first steps, and DFT finished it. No distortion of lower symmetry was looked for, except any that an order of spins or orbitals brings, so the crystal may be unstable against one.", "The values with spin–orbit coupling rest on a further run, with no atom moved. All the others leave it out. In our tests on four compounds of Pb, formation energies lay 0.12 eV per atom below measured enthalpies on average without the coupling, and 0.03 below with it.", "The hull is built from a list of measured and predicted phases of these elements, in the same method. Most of those were relaxed by a learned potential and then loosely by DFT, which in a few left the potential's cell as it was.", "Without spin–orbit coupling, which lowers free atoms of Tl, Pb, Bi and Po, the cohesive energy is too high.", "A label such as Rb1 counts that element's sites, in the structure's order.", "Our list of phases has no other structure of this formula, so none was compared.", "Its two gaps alone don't show whether spin–orbit coupling has inverted the bands.", "Without spin–orbit coupling, the gap in r²SCAN+rVV10 of a compound of Pb, Bi or Po can be far wider than the real one, as it is in PbTe and Bi₂Te₃.", "With spin–orbit coupling a gap in r²SCAN+rVV10 is usually too narrow, unless the bands are inverted, so it needn't be nearer the real one than the gap without."], "values": {"formation_energy_eV_per_atom": -0.686, "energy_above_hull_meV_per_atom": 1, "cohesive_energy_eV_per_atom": 2.8, "band_gap_eV": 1.15, "gap_is_direct": false, "least_direct_gap_eV": 1.29, "density_g_per_cm3": 5.72, "volume_Å3_per_atom": 37.78, "magnetic_order": "none", "formation_energy_with_spin_orbit_eV_per_atom": -0.64, "band_gap_with_spin_orbit_eV": 0.65, "least_direct_gap_with_spin_orbit_eV": 0.8, "dimensions_of_bonding": 3, "is_polar": false, "nearest_neighbours_Å": {"Sb–Te": 3.1, "Bi–Te": 3.16, "Rb–Te": 3.62}, "neighbours": {"Rb1": "6 Te (4 at 3.62 and 2 at 3.66 Å) [RbTe₆ octahedron, angles 76 to 104°]", "Rb2": "6 Te (2 at 3.62, 2 at 3.63 and 2 at 3.65 Å) [RbTe₆ octahedron, angles 76 to 103°]", "Bi": "6 Te at 3.16 Å [BiTe₆ octahedron, angles 86 to 93°]", "Sb": "6 Te at 3.10 Å [SbTe₆ octahedron]", "Te1": "1 Sb at 3.10 Å, 2 Bi at 3.16 Å and 3 Rb (2 at 3.63 and 1 at 3.66 Å)", "Te2": "1 Sb at 3.10 Å, 2 Bi at 3.16 Å and 3 Rb (2 at 3.62 and 1 at 3.65 Å)"}, "lowest_mixture_of_other_formulas": [{"formula": "RbBiTe2", "space_group": "R-3m", "share_of_atoms": 0.667, "formation_energy_eV_per_atom": -0.727, "structure_is_by_analogy": true}, {"formula": "RbSbTe2", "space_group": "R-3m", "share_of_atoms": 0.333, "formation_energy_eV_per_atom": -0.606, "structure_is_by_analogy": true}], "energy_above_that_mixture_meV_per_atom": 1}, "structure": {"cell": {"a": 7.844, "b": 13.586, "c": 8.902, "beta": 107.08}, "sites": [["Rb", "2a", 0, 0, 0], ["Rb", "4g", 0, 0.3314, 0], ["Bi", "4h", 0, 0.1664, 0.5], ["Sb", "2d", 0, 0.5, 0.5], ["Te", "4i", 0.2407, 0, 0.7046], ["Te", "8j", 0.2317, 0.3361, 0.7037]], "relaxed_in": "r²SCAN+rVV10", "before_relaxation": {"source": "a calculated one from the Alexandria database", "space_group": "C2/m", "cell": {"a": 7.961, "b": 13.789, "c": 9.013, "beta": 107.13}, "sites": [["Rb", "2a", 0, 0, 0], ["Rb", "4g", 0, 0.3316, 0], ["Bi", "4h", 0, 0.1664, 0.5], ["Sb", "2d", 0, 0.5, 0.5], ["Te", "4i", 0.2397, 0, 0.7013], ["Te", "8j", 0.2306, 0.3362, 0.7007]]}}, "notes_on_the_results": {"notes": ["Through its 6 Te, Bi shares edges with 3 Bi and 3 Sb. Through its 6 Te, Sb shares edges with 6 Bi. That count leaves out Rb.", "The formation energy is relative to bcc Rb, rhombohedral Bi, rhombohedral Sb and trigonal Te.", "No moments survive from a start with parallel spins.", "The band gap is indirect, from a point near k = (0, 0.67, 0.5) to the zone-boundary point k = (0, 0, 0.5). The least direct gap lies at the zone-boundary point k = (0, 0, 0.5). Here k is in the reciprocal axes of the conventional cell."], "on_the_method": {"known_error": "On compounds with a large volume per atom in our tests, it missed measured formation enthalpies by 0.06 eV per atom and volumes by 1.7% on average. Its competing phases and elements may have used any of our builds. Put on one zero, their energies agreed within 0.13 meV per atom in nine of ten, but about one magnetic run in fifty ended in another state."}}, "run_times": {"relaxation_and_ground_state": ["The learned potential PET-MAD, first guess at the structure, which DFT may not use (12 atoms): 10 s on 4 vCPUs (AMD EPYC).", "r²SCAN+rVV10 single point, 2 runs (12 atoms): 15 s (16 k-points) and 33 s (3×3×3 k-mesh, spin-polarised) on 4 vCPUs (Intel Xeon).", "r²SCAN+rVV10 relaxation, 2 runs (12 atoms): 20 s (3×3×3 k-mesh, 7 steps) and 24 s (100 k-points, 2 steps) on 16 vCPUs (Intel Xeon).", "r²SCAN+rVV10 single point with band energies, 2 runs (12 atoms, 3×3×3 k-mesh): 7 s (bands at 65 k-points) and 14 s (bands at 34 k-points) on 16 vCPUs.", "r²SCAN+rVV10+SOC single point with band energies, 2 runs (12 atoms, 16 k-points): 21 s (with a search for the band edges over many further k-points) and 27 s (bands at 12 k-points) on 16 vCPUs (Intel Xeon).", "Together these used 34 vCPU-minutes."]}}